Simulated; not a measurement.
{"formula": "C8H8AgF3N4O3S", "space_group": "P-1", "property": "spin–orbit splittings at the band edges", "method": {"name": "r²SCAN with spin–orbit coupling", "program": "dft", "known_error": "In our tests on 11 semiconductors with no atom heavier than tellurium, r²SCAN's split-off energies were typically 5% under the measured ones (in Carrier and Wei, arXiv:cond-mat/0403409), while its gaps are usually too narrow, and its spin splittings have had only one test against measurement (Sakano et al., arXiv:1205.3005)."}, "notes": ["The bands, and so the gap, were made self-consistent with spin–orbit coupling, with no atom moved.", "The crystal has an inversion, which with time reversal keeps every level twofold, so no band's spins are split.", "Coordinates of k are in the reciprocal axes of the conventional cell.", "The remaining notes are on the crystal's structure and ground state.", "r²SCAN+rVV10 puts Cu's and Ag's filled d levels too high, so such a compound's gap is typically 0.6 to 1.1 eV too narrow, and can close."], "structure": {"cell": {"a": 8.232, "b": 8.414, "c": 9.093, "alpha": 95.04, "beta": 94.44, "gamma": 113.76}, "sites": [["Ag", "2i", 0.1924, 0.1024, 0.0358], ["C", "2i", 0.0119, 0.8984, 0.2764], ["C", "2i", 0.0871, 0.7393, 0.6348], ["C", "2i", 0.1181, 0.8503, 0.5139], ["C", "2i", 0.2406, 0.318, 0.7574], ["C", "2i", 0.233, 0.5797, 0.1479], ["C", "2i", 0.2708, 0.997, 0.5058], ["C", "2i", 0.2913, 0.0887, 0.3814], ["C", "2i", 0.4572, 0.248, 0.377], ["O", "2i", 0.2426, 0.8193, 0.9837], ["O", "2i", 0.4719, 0.9009, 0.1982], ["O", "2i", 0.4795, 0.7123, 0.9795], ["N", "2i", 0.0113, 0.1938, 0.6036], ["N", "2i", 0.1353, 0.1791, 0.8213], ["N", "2i", 0.1623, 0.0378, 0.266], ["N", "2i", 0.1728, 0.334, 0.6256], ["H", "2i", 0.0472, 0.2954, 0.3342], ["H", "2i", 0.0969, 0.6165, 0.5971], ["H", "2i", 0.1862, 0.8055, 0.7314], ["H", "2i", 0.3695, 0.4111, 0.8112], ["H", "2i", 0.3767, 0.0418, 0.5978], ["H", "2i", 0.4299, 0.3636, 0.4029], ["H", "2i", 0.4367, 0.7445, 0.5396], ["H", "2i", 0.5013, 0.2508, 0.2668], ["S", "2i", 0.3731, 0.7768, 0.0684], ["F", "2i", 0.1199, 0.6129, 0.2311], ["F", "2i", 0.1375, 0.4476, 0.0422], ["F", "2i", 0.3344, 0.5263, 0.2369]], "relaxed_in": "r²SCAN+rVV10", "starting_structure": "a measured one from the Crystallography Open Database"}, "values": {"r²SCAN_gap_without_the_coupling_eV": 2.51, "r²SCAN_gap_with_the_coupling_eV": 2.49, "valence_top_at": "zone-boundary point k = (0, 0.5, −0.5)", "conduction_bottom_at": "near k = (−0.5, 0.4, 0.27)", "valence_spin_splitting_meV": 0, "valence_spin_splitting_coefficient_α_eV_Å": 0, "conduction_spin_splitting_meV": 0, "conduction_spin_splitting_coefficient_α_eV_Å": 0}, "ground_state": {"method": "r²SCAN+rVV10", "program": "dft", "energy_above_hull_meV_per_atom": 277, "magnetic_order": "none"}, "notes_on_the_results": {"notes": ["Without the coupling, neither edge is a threefold level that lies clear of the other bands, so no split-off energy is given.", "The remaining notes are on the crystal's structure and ground state.", "Its volume ends 5% smaller than in the measured structure from which it began. The calculation leaves out thermal and zero-point expansion."]}, "run_times": {"this_property": ["r²SCAN single point, 2 runs (56 atoms): 12 s (3×3×3 k-mesh) and 26 s (64 k-points) on 16 vCPUs (AMD EPYC).", "r²SCAN single point with band energies, 3 runs (56 atoms, 3×3×3 k-mesh): from 14 s (bands at 15 k-points) to 37 s (bands at 106 k-points) on 16 vCPUs (AMD EPYC), summing to 75 s.", "r²SCAN+SOC single point with band energies (56 atoms, 3×3×3 k-mesh, with a search for the band edges over many further k-points): 41 s on 16 vCPUs (AMD EPYC).", "Together these used 41 vCPU-minutes."]}}